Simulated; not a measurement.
{"formula": "BaPd2P4", "space_group": "I4/mmm", "property": "orbital make-up of the electronic states", "method": {"name": "r²SCAN, with Löwdin's projections of the states", "program": "our DFT code", "known_error": "In our tests on 61 crystals, our DFT code and VASP agreed within 0.05 eV on a centre and 1 point on a share nine times in ten, but another choice of orbitals often changes a share by 10 to 60% of itself, and typically moves a centre by 0.1 eV, or by 0.3 for an early metal's d and 0.7 for a metal's p."}, "notes": ["Our DFT code projects the states on free atoms' orbitals, made orthogonal by Löwdin's method, and our own script averages over energy, so counts and shares are approximate.", "A shell's centre is the mean energy of the middle 80% of its filled states, over all its element's atoms, and its marks are the means around their 10% and 90% points. Its count includes its share of the bonds, so a formally empty shell has one too.", "Energies are from the Fermi level, and states are counted down to −12 eV, or −17 for Ba 5p and P 3p. A shell may have gaps between its marks, so its centre is a mean and needn't be a level. Weight in a distant band can pull a mark far out, and the centre too.", "Densities of states are of both spins, and are converged to about 5%, except beside narrow peaks and in dips. Those at the Fermi level are averaged over about 0.1 eV, so beside a steep edge they take in its tail.", "The rest of the states lies in shells that aren't named, such as most elements' outer s, or in no orbital, as between the atoms. Most metals' empty p shells aren't projected on, so their neighbours' counts and shares take in part of that weight.", "The empty d shell of Ba is projected on for the shares, and not for the counts.", "The d shell of Ba is wide enough to take in part of the neighbours' states, so its weight at the Fermi level can be too high.", "These states are calculated without spin–orbit coupling, which would split Ba 5p."], "structure": {"cell": {"a": 6.846, "c": 5.962}, "sites": [["Ba", "2a", 0, 0, 0], ["Pd", "4d", 0, 0.5, 0.25], ["P", "8j", 0.2733, 0.5, 0]], "relaxed_in": "r²SCAN", "starting_structure": "a calculated one from the Materials Project"}, "values": {"filled_shells": {"Ba 5p": {"electrons_per_atom": 6.0, "centre_eV": -13.67, "lower_mark_eV": -14.0, "upper_mark_eV": -12.7}, "Pd 4d": {"electrons_per_atom": 9.3, "centre_eV": -3.69, "lower_mark_eV": -5.8, "upper_mark_eV": -1.5}, "P 3p": {"electrons_per_atom": 3.6, "centre_eV": -4.62, "lower_mark_eV": -9.4, "upper_mark_eV": -1.1}}, "states_at_the_fermi_level_per_eV_per_atom": 0.24, "mean_states_per_eV_per_atom_in_ranges_from_the_fermi_level": {"−1.5 to 0 eV": 0.45, "−0.3 to 0 eV": 0.36, "0 to 0.3 eV": 0.16, "0 to 1.5 eV": 0.26}, "shares_at_the_fermi_level_percent": {"P 3p": 51, "Pd 4d": 31, "Ba 5d": 7, "the rest": 12}, "states_at_the_fermi_level_per_eV_per_atom_of_its_element": {"Ba 5d": 0.12, "Pd 4d": 0.26, "P 3p": 0.21}}, "ground_state": {"method": "r²SCAN", "program": "our DFT code", "energy_above_hull_meV_per_atom": 19, "magnetic_order": "none"}, "notes_on_the_results": {"notes": ["Within 1.5 eV of the Fermi level the density of states, per eV and atom and averaged over about 0.1 eV, is highest (0.80) at the upper end of that range. Within 1.5 eV of the Fermi level it is lowest (0.15) at +0.15 eV."]}, "run_times": {"this_property": ["Our DFT code, r²SCAN single point with density of states, 2 runs (7 atoms, 8×8×8 k-mesh, 15×15×15 k-mesh for the density of states): 6 to 7 s each on 16 vCPUs (AMD EPYC).", "Of these, the runs added for the analysis of the shells used 96 vCPU-seconds.", "Of these, the runs added for the analysis of the Fermi level used 1.9 vCPU-minutes."]}}